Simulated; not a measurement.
{"formula": "Tl2TiCl5F", "space_group": "I4mm", "property": "orbital make-up of the electronic states", "method": {"name": "r²SCAN+rVV10, with Löwdin's projections of the states", "program": "our DFT code", "known_error": "In our tests on 61 crystals, our DFT code and VASP agreed within 0.05 eV on a centre and 1 point on a share nine times in ten, but another choice of orbitals often changes a share by 10 to 60% of itself, and typically moves a centre by 0.1 eV, or by 0.3 for an early metal's d and 0.7 for a metal's p."}, "notes": ["Our DFT code projects the states on free atoms' orbitals, made orthogonal by Löwdin's method, and our own script averages over energy, so counts and shares are approximate.", "A shell's centre is the mean energy of the middle 80% of its filled states, over all its element's atoms, and its marks are the means around their 10% and 90% points. Its count includes its share of the bonds, so a formally empty shell has one too.", "What a shell has below the lowest energy that is counted, as in the 2s bands of N, O and F, is left out, so its count can be short.", "Energies are from the valence-band top, and states are counted down to −12 eV, or −17 for Tl 6s. A shell may have gaps between its marks, so its centre is a mean and needn't be a level. Weight in a distant band can pull a mark far out, and the centre too.", "The shares of the highest filled and the lowest empty state are means over any states that are degenerate with them. Those within 0.3 eV can differ, since a flatter band nearby can outweigh that state.", "The rest of the states lies in shells that aren't named, such as most elements' outer s, or in no orbital, as between the atoms. Most metals' empty p shells aren't projected on, so their neighbours' counts and shares take in part of that weight.", "These states are calculated without spin–orbit coupling, which would split Tl 6p.", "The remaining notes are on the crystal's structure and ground state.", "The gap of a halide in r²SCAN+rVV10 is typically 25 to 35% too narrow, by our tests."], "structure": {"cell": {"a": 6.895, "c": 9.313}, "sites": [["Tl", "4b", 0, 0.5, 0], ["Ti", "2a", 0, 0, 0.2442], ["Cl", "2a", 0, 0, 0.4963], ["Cl", "8c", 0.2416, 0.2416, 0.2488], ["F", "2a", 0, 0, 0.0496]], "relaxed_in": "r²SCAN+rVV10", "starting_structure": "a calculated one from the Alexandria database"}, "values": {"filled_shells": {"Tl 6s": {"electrons_per_atom": 2.0, "centre_eV": -2.77, "lower_mark_eV": -4.5, "upper_mark_eV": -0.5}, "Tl 6p": {"electrons_per_atom": 0.5, "centre_eV": -2.37, "lower_mark_eV": -4.0, "upper_mark_eV": -0.9}, "Ti 3d": {"electrons_per_atom": 2.1, "centre_eV": -3.2, "lower_mark_eV": -4.6, "upper_mark_eV": -1.5}, "Cl 3p": {"electrons_per_atom": 5.4, "centre_eV": -1.84, "lower_mark_eV": -3.6, "upper_mark_eV": -0.6}, "F 2p": {"electrons_per_atom": 5.5, "centre_eV": -4.09, "lower_mark_eV": -4.7, "upper_mark_eV": -2.3}}, "shares_within_0.3_eV_of_the_valence_band_top_percent": {"Cl 3p": 67, "Tl 6s": 31, "Tl 6p": 1, "the rest": 1}, "shares_within_0.3_eV_of_the_conduction_band_bottom_percent": {"Ti 3d": 82, "Cl 3p": 13, "Tl 6p": 3, "the rest": 1}, "shares_of_the_highest_filled_state_percent": {"Cl 3p": 60, "Tl 6s": 39}, "shares_of_the_lowest_empty_state_percent": {"Ti 3d": 87, "Tl 6p": 6, "Cl 3p": 6, "the rest": 1}}, "ground_state": {"method": "r²SCAN+rVV10", "program": "our DFT code", "energy_above_hull_meV_per_atom": 14, "magnetic_order": "none"}, "run_times": {"this_property": ["Our DFT code, r²SCAN+rVV10 single point with density of states (9 atoms, 5×5×5 k-mesh, 12×12×12 k-mesh for the density of states): 28 s on 16 vCPUs (Intel Xeon)."]}}